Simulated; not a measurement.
{"formula": "La3AgO6", "space_group": "P2/m", "property": "point defect", "of": {"defect": "F on O's site", "site": ["O", "2l", 0.5, 0.2538, 0.5]}, "method": {"name": "HSE06 supercell at one k-point, with the atoms held where r²SCAN left them after a search in PBEsol, and corrected for its size", "program": "VASP 6.6.1, with our DFT code for the band gap and the permittivities, and pydefect 0.10.1 for the correction"}, "notes": ["Only the nearest neighbours are listed, so longer bonds may be left out.", "The remaining notes are on the crystal's structure and ground state.", "In our tests on oxides and fluorides of Cu or Ag that is beyond divalent, the gap in r²SCAN was typically 45 to 65% narrower than HSE06's, which may itself be too wide."], "caution": "Some of these results are doubtful; see the notes after them.", "values": {"host_band_gap_eV": 2.47, "stable_charges": [1, 0], "further_charges_may_be_stable": true, "transition_levels": [{"charges": "+1/0", "above_valence_band_eV": 1.97, "below_conduction_band_eV": 0.49}]}, "structure": {"cell": {"a": 3.979, "b": 5.754, "c": 6.978, "beta": 104.16}, "sites": [["Ag", "1a", 0, 0, 0], ["La", "1c", 0, 0, 0.5], ["La", "2n", 0.3854, 0.5, 0.2258], ["O", "2l", 0.5, 0.2538, 0.5], ["O", "4o", 0.1375, 0.2487, 0.8332]], "relaxed_in": "r²SCAN", "starting_structure": "a calculated one, made by putting other elements into a structure from the Materials Project or the Crystallography Open Database and relaxing it with the learned potential PET-OMat"}, "ground_state": {"method": "r²SCAN", "program": "our DFT code", "energy_above_hull_meV_per_atom": 0, "magnetic_order": "none"}, "notes_on_the_results": {"notes": ["Charges from +1 to −1 were calculated, in a supercell of 60 atoms whose images lie 10.5 Å apart. There, at one mean-value k-point, away from Γ, VASP relaxed 14 defect structures with PBEsol, and then, with r²SCAN, the best at each charge that the defect held. A relaxation stops, often at its first step in the second functional, once it is predicted to gain under 4 meV more in the first or 8 meV in the second, and that gain is counted. One that runs out of steps may have up to 50 meV left. The size correction (after Kumagai and Oba) uses a static permittivity of 15 to 22 by axis. Of three sites it is on the one that is lowest at a charge of +1, by 0.69 and 0.69 eV in PBEsol. Its other charges were started only there, and on another site its levels may differ.", "VASP then ran HSE06 on two of the defect's structures and on the perfect cell, with the atoms held. Those are the states that were stable in r²SCAN or might become so, and the hybrid hasn't tested any other charge. The valence-band top is the perfect cell's highest level, moved by r²SCAN's step from its k-point to the true top, and the gap of 2.5 eV is HSE06's by our DFT code.", "As the Fermi level rises through the gap, the defect's charge goes from +1 to 0. (+1/0) lies 1.97 eV above the valence-band top and 0.49 eV below the conduction-band bottom. No negative state was found to be stable in the gap (but no starting structure put a second electron into the first one's distortion).", "Counting from the valence-band top, the study from r²SCAN's energies, in the same gap, has (+1/0) at 1.84 eV. That study's energy at a charge of 0 isn't plain r²SCAN's, whose self-interaction tends to spread a carrier. The trapped electron's energy is taken from its orbital, as calculated in the same structure without that carrier. Not all of that study's levels are settled.", "At a charge of +1, it has 4 La at 2.48 to 2.58 Å and 6 O at 2.78 to 2.98 Å, where O had 4 La at 2.33 to 2.47 Å and 6 O at 2.83 to 3.02 Å. At a charge of 0, with one unpaired electron and 44% of the atoms' spin on one Ag, it has 4 La at 2.47 to 2.58 Å and 6 O at 2.79 to 2.94 Å, where O had 4 La at 2.33 to 2.47 Å and 6 O at 2.83 to 3.02 Å.", "With self-interaction taken out, the study in r²SCAN traps an electron 0.63 eV from the conduction-band bottom, at a charge of 0. Methods can differ by half an eV or more on such a carrier, even on one structure.", "At a charge of −1 the extra electrons spread widely from each of the search's usual starting structures that settled in PBEsol, whose conduction band lies too low. So four distorted starting structures were relaxed again at a k-point where that band lies 0.06 eV higher. None gave a settled structure with those electrons localised in the gap. A DX centre isn't ruled out.", "HSE06 often makes so wide a gap too narrow, by a few tenths of an eV or, in the widest, by over 2 eV, so levels may lie further from one edge or both than is given, and one just inside the true gap may be missed.", "The remaining notes are on the crystal's structure and ground state.", "The crystal's relaxation began in space group P-1 with 10 atoms in the primitive cell, and ended within 0.03 Å of the higher symmetry of space group P2/m."], "on_the_method": {"known_error": "Twenty donors' levels were 0.13 eV from measured ones on average, but the eight deeper than 0.1 eV were 0.3 off and the worst 1.2."}}, "run_times": {"this_property": ["Our DFT code, r²SCAN single point (10 atoms, 60 k-points): 18 s on 4 vCPUs (Intel Xeon).", "Our DFT code, r²SCAN single point (10 atoms, 256 k-points): 6 s on 16 vCPUs (AMD EPYC).", "Our DFT code, HSE06 single point with band energies (10 atoms, 108 k-points, bands at 4 k-points): 3.4 min on 16 vCPUs (Intel Xeon).", "Our DFT code, r²SCAN single point with band energies (10 atoms, 128 k-points, bands at 4 k-points): 22 s on 4 vCPUs (Intel Xeon).", "Our DFT code, r²SCAN DFPT Γ-point phonons, permittivity and Born charges with their ground state (10 atoms, 90 k-points, further k-points of its own for the field's response): 38 s on 16 vCPUs (AMD EPYC).", "pydefect, finite-size charge corrections, 18 runs: 2 to 4 s each on 4 vCPUs, summing to 48 s.", "Its runs, timed or not, include those on the perfect crystal, and the semilocal search for the defect's structures."]}}